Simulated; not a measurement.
{"formula": "NaIr3B2", "space_group": "P6/mmm", "property": "Bader charges", "method": {"name": "r²SCAN, with Bader's analysis of the density", "program": "our DFT code", "known_error": "In our tests on over 100 crystals, our DFT code's and VASP's mean charges of an element differed by 0.01 e in the median, and by about 0.3 e at most, in perchlorates, where our DFT code's match a calculation with all the electrons."}, "notes": ["A Bader charge is not an oxidation state: in a salt it's usually smaller, and in an alloy it also counts how the atoms share the space.", "Our own script averages the atoms' charges, and gives any maximum of the density on a bond between two like atoms of a non-metal or metalloid to those atoms.", "Electrons between the atoms, as in an electride, count as an atom's unless the density has a maximum there.", "The values leave out spin–orbit coupling."], "structure": {"cell": {"a": 5.628, "c": 2.845}, "sites": [["Na", "1a", 0, 0, 0], ["Ir", "3g", 0.5, 0, 0.5], ["B", "2c", "1/3", "2/3", 0]], "relaxed_in": "r²SCAN", "starting_structure": "a calculated one, made by putting other elements into a structure from the Materials Project or the Crystallography Open Database and relaxing it with the learned potential PET-OMat"}, "values": {"mean_charges_e": {"Na": 0.83, "Ir": -0.35, "B": 0.11}, "mean_basin_volumes_Å3": {"Na": 8.2, "Ir": 18.9, "B": 6.6}}, "ground_state": {"method": "r²SCAN", "program": "our DFT code", "energy_above_hull_meV_per_atom": 14, "magnetic_order": "none"}, "run_times": {"this_property": ["Our DFT code, r²SCAN single point with Bader charges (6 atoms, 1,377 k-points): 13 s on 4 vCPUs (AMD EPYC)."]}}